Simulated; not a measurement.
{"material": "amorphous In₇₇Sn₁₇Ga₆ oxide", "nominal_atomic_percent": {"Ga": 2.32, "In": 29.79, "O": 61.32, "Sn": 6.58}, "how_its_cells_were_made": "The learned potential PET-MAD-S 1.6 cooled 6 melts of about 101 atoms (starting temperature 3100 to 3600 K) at 73 to 210 K/ps, with its pressure corrected to DFT's, to 45% of their starting temperature, and then to 300 K in a few ps. VASP, in r²SCAN+rVV10 without spin, then relaxed each glass's atoms and volume at 0 K. Springs kept the hot anions from pairing. So fast a quench leaves more disorder than a real glass has, and the composition may really crystallise or unmix.", "cells": 6, "density": {"method": "The volume that VASP's r²SCAN+rVV10 gave after the learned potential's quench.", "known_error": "It was 4% from the measured density (root mean square) in 45 oxide glasses and dense films.", "g_per_cm3": 6.8}, "thermal_conductivity": {"method": "Calculated by the harmonic theory of Allen and Feldman, in r²SCAN+rVV10 without spin, by our plane-wave PAW DFT code. That relaxed each cell's atoms again at its volume, to 0.003 eV/Å, and found its force constants by perturbation theory, at 500 eV and Γ. They were interpolated to 4×4×4 wavevectors, with the long-ranged forces of the Born charges. A mode's diffusivity sums its couplings to the others by the heat flux, and we gave that sum's delta function a Gaussian's standard deviation of 0.97 to 1 meV, which is four spacings of the lower half of the modes. The modes have Bose–Einstein statistics, and the structure is frozen at every temperature. Anharmonicity, the long free paths of sound waves, any electrons' heat and a film's interfaces are left out.", "known_error": "It usually reads low, and it failed its check on films. For about 55 bulk oxide glasses at room temperature, it gave a median 0.8 of the measured value, and 0.65 to 1.1 for eight in ten. About a quarter of those were measured as diffusivities, which we multiplied by our own heat capacities. For 19 oxide and nitride films the median was 0.8 too, but that range was 0.5 to 1.6, and it predicted the changes between one laboratory's films no better than assuming none. In–Zn and In–Ga–Zn oxides read 0.45 to 0.75, and no oxide of Hf or Zr could be checked. Other temperatures are nearly unchecked, and the cold values can be much lower still, as Si₃N₄'s was at 100 K.", "numerical_tests": "In tests on three to fourteen oxide cells each, other k-points, a higher cutoff or HSE06 moved the value at 300 K by under 2%. Twice the atoms moved Al₂O₃'s by 2%, and SiO₂'s by −1 ± 8%. VASP's force constants, with our own sum, agreed within 3% in two cells.", "cautions": ["Some of these results are doubtful; see the notes after them."], "at_300_k_w_per_m_k": 0.799, "its_standard_error_over_the_cells": 0.02, "by_cell_at_300_k_w_per_m_k": {"1": 0.839, "2": 0.785, "3": 0.742, "4": 0.809, "5": 0.759, "6": 0.862}, "thermal_diffusivity_at_300_k_mm2_per_s": 0.321, "by_temperature_w_per_m_k": {"100 K": 0.45, "150 K": 0.589, "200 K": 0.686, "250 K": 0.753, "300 K": 0.799, "400 K": 0.855, "500 K": 0.885, "600 K": 0.903}, "notes_on_the_results": {"cautions": ["In cell 4, some interpolated modes away from Γ are imaginary, and are left out."]}}, "minimum_thermal_conductivity": {"method": "Cahill and Pohl's formula, for comparison, with the speeds of sound from Voigt's averages of VASP's r²SCAN+rVV10 elastic constants. For those a learned potential proposed how the ions follow a strain.", "known_error": "For about 75 oxides and nitrides, the value at 300 K was a median 1.0 times the measured one, and 0.7 to 1.6 for eight in ten. Such cells' Young's moduli average about a fifth under the measured ones, so the speeds are probably a tenth low.", "longitudinal_and_transverse_speeds_km_per_s": [4.8, 2.45], "at_300_k_w_per_m_k": 0.88, "at_high_temperature_w_per_m_k": 0.97}, "thermodynamics": {"method": "Our harmonic sums over the same r²SCAN+rVV10 modes of our DFT code, at constant volume.", "known_error": "They weren't checked against measurements. They leave out anharmonicity, expansion, the glass transition and the configurational entropy.", "heat_capacity_j_per_g_k": {"100 K": 0.164, "150 K": 0.238, "200 K": 0.295, "250 K": 0.337, "300 K": 0.366, "400 K": 0.403, "500 K": 0.424, "600 K": 0.436}, "vibrational_entropy_at_300_k_j_per_k_and_mole_of_atoms": 21.9, "zero_point_energy_mev_per_atom": 62.2}, "vibrations": {"method": "Our sums over the same harmonic r²SCAN+rVV10 modes and Allen–Feldman diffusivities of our DFT code, with the cells pooled. A participation ratio is 1 where all atoms share a mode's energy equally.", "known_error": "They weren't checked against measurements. In four cells of various glasses, VASP's wavenumbers agreed within about 5 cm⁻¹ (root mean square). So small a cell describes the lowest band poorly, and overstates a localised mode's participation ratio.", "columns": ["per cent of the modes", "their mean diffusivity in mm²/s", "per cent of the conductivity at 300 K", "their mean participation ratio at Γ", "per cent of the infrared intensity at Γ, by the Born charges of every cell"], "by_wavenumber_per_cm": {"0 to 50": [2.1, 0.805, 6.8, 0.19, 0.4], "50 to 100": [9.2, 0.482, 17.5, 0.28, 1.4], "100 to 150": [12.1, 0.427, 19.9, 0.32, 2.4], "150 to 200": [9.7, 0.375, 13.7, 0.36, 4.5], "200 to 250": [8.6, 0.266, 8.3, 0.36, 6.2], "250 to 300": [6.8, 0.188, 4.4, 0.32, 8.2], "300 to 350": [6.5, 0.201, 4.3, 0.27, 10.6], "350 to 400": [6.4, 0.241, 4.7, 0.26, 14.2], "400 to 450": [6.7, 0.275, 5.2, 0.28, 16.1], "450 to 500": [7.0, 0.279, 5.1, 0.27, 14.5], "500 to 550": [6.7, 0.261, 4.2, 0.28, 7.7], "550 to 600": [6.2, 0.227, 3.1, 0.24, 5.3], "600 to 650": [5.6, 0.171, 1.9, 0.17, 4.2], "650 to 700": [4.0, 0.104, 0.7, 0.11, 2.5], "700 to 750": [1.8, 0.05, 0.1, 0.06, 1.2], "750 to 800": [0.4, 0.01, 0.0, 0.02, 0.5], "800 to 850": [0.1, 0.004, 0.0, 0.03, 0.0]}}, "dielectric_response": {"method": "Perturbation theory in r²SCAN+rVV10 by our DFT code, on a shifted 2×2×2 mesh, with the ions' part from the harmonic modes at Γ. One soft mode can dominate that part in a cell, so these are medians over every cell.", "known_error": "These weren't themselves checked against measurements. In 356 oxide cells both constants were a median 2% above those of a method in VASP, whose static constant erred by about 25% against measured oxides. That one was 1.6 to 1.8 times too high for five of nine films with much La or Zr, and only 0.4 to 0.6 of the four highest measured constants, those of Nb₂O₅, SrTa₂O₆, LaLuO₃ and a bismuth borate.", "electronic_dielectric_constant": 4.45, "static_dielectric_constant": 17.8, "mean_born_charges_e": {"Ga": 3.02, "In": 3.28, "O": -2.13, "Sn": 3.97}}, "notes_on_the_results": {"remarks": ["2 of the 6 melts showed Bragg peaks at first, and ended amorphous only when cooled again, faster."]}, "run_times": ["r²SCAN+rVV10 relaxation, perturbation theory with a field and Allen–Feldman sums in our DFT code, 6 runs (98 to 103 atoms): 595 to 868 s each on 16 vCPUs (AMD EPYC)."]}